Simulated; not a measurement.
{"formula": "SrPdTl2", "space_group": "Cmcm", "property": "plasma frequency and Fermi velocity", "method": {"name": "r²SCAN", "program": "The DFT code and BoltzTraP2 26.3.1", "known_error": "In our tests on 28 metals, its plasma frequencies missed the measured ones by 13% in the median and were mostly too high, most of all in the magnets Fe and FeSn, at 1.7 and 2.6 times the measured."}, "notes": ["BoltzTraP2 interpolated the bands from 3056 irreducible k-points. The sums over the Fermi surface are at 300 K, without spin–orbit coupling. The plasma frequency is Drude's, unscreened. All electrons are taken to have one mean free path λ, which isn't calculated. Correlations that make electrons heavier are left out."], "values": {"plasma_frequency_eV": 4.44, "rms_fermi_velocity_1e5_m_per_s": 5.98, "resistivity_times_mean_free_path_1e-16_ohm_m2": 16.3, "lowest_plasma_frequency_eV": 3.93, "highest_plasma_frequency_eV": 4.87, "resistivity_times_mean_free_path_along_best_axis_1e-16_ohm_m2": 13.3, "resistivity_times_mean_free_path_along_worst_axis_1e-16_ohm_m2": 19.5}, "structure": {"cell": {"a": 4.482, "b": 11.188, "c": 8.244}, "sites": [["Sr", "4c", 0, 0.0643, 0.25], ["Pd", "4c", 0, 0.7814, 0.25], ["Tl", "8f", 0, 0.3528, 0.0513]], "relaxed_in": "r²SCAN", "starting_structure": "a measured one from the Crystallography Open Database"}, "ground_state": {"method": "r²SCAN", "program": "dft", "energy_above_hull_meV_per_atom": 0, "magnetic_order": "none"}, "notes_on_the_results": {"notes": ["The plasma frequency is 4.87 eV along a, 4.46 along c and 3.93 along b, with a root mean square of 4.44. On their own k-mesh, these sums have 0.55 states per eV and atom at the Fermi level.", "The resistivity times λ is 13.3 × 10⁻¹⁶ Ω m² along a, 17.4 along c and 19.5 along b, with a harmonic mean of 16.3."]}, "run_times": {"this_property": ["r²SCAN single point with band energies (8 atoms, 240 k-points, bands at 88 k-points): 25 s on 4 vCPUs (AMD EPYC).", "r²SCAN single point with band energies, 9 runs (8 atoms, 240 k-points): from 9 s (bands at 193 k-points) to 34 s (bands at 1,205 k-points) on 16 vCPUs (AMD EPYC), summing to 3.1 min.", "BoltzTraP2, band interpolation and Boltzmann transport, 5 runs (8 atoms, 6 bands): from 5 s (88 irreducible k-points) to 58 s (3,056 irreducible k-points) on 4 vCPUs (AMD EPYC), summing to 91 s.", "Together these used 58 vCPU-minutes."]}}